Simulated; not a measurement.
{"material": "amorphous Si₂₁As₁₃Se₆₆", "family": "infrared chalcogenide glasses", "design": {"base": "Se", "second": "Si", "second_percent": 21, "third": "As", "third_percent": 13, "fourth": null, "fourth_percent": 0}, "nominal_atomic_percent": {"As": 13.0, "Se": 66.0, "Si": 21.0}, "method": "One cell of this glass, which learned potentials quenched from the melt and DFT then relaxed. One cell's values scatter about the glass's. The melts were cooled under a load, which was chosen to bring six trial glasses near their measured densities. So fast a quench leaves more disorder than a real glass has, and the composition may really crystallise or unmix. VASP then calculated the cells in r²SCAN+rVV10 at one k-point, without spin. A cell counts as relaxed if no force is over 0.15 eV/Å. A learned potential proposes how the ions follow a strain or a field, and directions in which it slides are pinned. That can leave one cell's modulus a fifth too high. The moduli are Voigt's averages, an upper bound. Neighbours are counted within 0.4 Å of the sum of their covalent radii but not across four-membered rings, and their means are over the atoms. The mean bond length averages each kind of bond's median. The formation energy is from the elements' crystals and molecules, whose runs had their own cutoff and k-meshes, with no correction. The electrons' responses are plain r²SCAN's. The spectrum is of independent electrons on a finer mesh, with the empty bands raised by HSE06's shift. Tauc's line is fitted where α is 100,000 to 400,000 per cm. The index is at 1550 nm, from that spectrum alone. The index leaves out the defects' absorption, below the Tauc gap or under 0.25 eV in r²SCAN. A nearly gapless cell's index can be a fifth from the others'.", "check_against_measurements": {"summary": "Against measurements on chalcogenide films and glasses, this method's mean error, and its root-mean-square error in a change, were: density 3% low and 4% (32 cases, and 1 with no value); Young's modulus 14% low and 20% (32 cases); index 7% high and 11% (18 cases); dielectric constant κ 4% high and 24% (8 cases, and 2 with no value); Tauc gap 22% low and 29% (27 cases). Over amorphous materials of all sorts, they were 1% high and 2% for 50 bond lengths, and 1% high and 13% for 53 coordination numbers. Between like materials the Tauc gap did no better than predicting no change. There were too few cases to judge dielectric constant κ. No formation energy or thermal conductivity was compared.", "properties": {"density": {"bar": "met", "least_change_taken_as_resolved": "10%"}, "Young's modulus": {"bar": "missed, with an error in a change of 20%, against a bar of 13% and 44% for predicting no change", "least_change_taken_as_resolved": "22%"}, "refractive index": {"bar": "missed, with an error in a change of 11%, against a bar of 3.5% and 22% for predicting no change", "least_change_taken_as_resolved": "13%"}, "mean bond length": {"bar": "missed, with an error in a change of 2.7% among films, against a bar of 2% and 22% for predicting no change", "least_change_taken_as_resolved": "4%"}, "mean coordination number": {"bar": "missed, with an error in a change of 13% (15% among films), against a bar of 10% and 69% for predicting no change", "least_change_taken_as_resolved": "17%"}}, "failed": {"Tauc gap, between like materials": "an error in a change of 29%, against a bar of 9% and 24% for predicting no change"}}, "atoms_in_the_cell": {"As": 12, "Se": 65, "Si": 21}, "density_g_per_cm3": 3.687, "youngs_modulus_gpa": 10.996, "mean_coordination": 2.551, "mean_bond_length_angstrom": 2.334, "formation_energy_ev_per_atom": -0.277, "static_dielectric_constant": 6.839, "refractive_index": 2.317, "tauc_gap_ev": 2.179, "bulk_modulus_gpa": 9.474, "shear_modulus_gpa": 4.208, "electronic_dielectric_constant": 5.32, "hse06_gap_between_levels_at_gamma_ev": 2.147, "failures": [], "structure_from_the_learned_potential": {"cubic_cell_side_angstrom": 14.404, "positions_angstrom": {"As": [[10.949, 4.735, 6.356], [14.119, 7.474, 1.151], [2.977, 4.753, 6.614], [12.714, 9.422, 4.462], [2.508, 2.074, 2.681], [2.685, 4.462, 1.992], [0.758, 2.577, 8.606], [13.455, 0.509, 2.472], [2.745, 12.625, 7.442], [11.344, 9.459, 2.392], [14.093, 7.5, 9.726], [6.637, 8.536, 8.972]], "Se": [[1.582, 7.996, 11.181], [11.663, 5.993, 8.308], [13.361, 12.808, 1.252], [6.527, 9.362, 1.716], [11.049, 12.187, 11.081], [1.303, 6.792, 4.638], [0.582, 1.985, 1.256], [0.089, 9.613, 14.359], [6.906, 3.991, 10.925], [7.006, 0.845, 7.813], [3.102, 7.88, 1.399], [8.2, 10.125, 12.956], [14.367, 5.706, 13.906], [4.499, 0.599, 5.052], [12.007, 11.726, 4.705], [0.677, 4.882, 3.354], [8.845, 5.897, 2.302], [3.18, 3.712, 11.235], [11.987, 5.975, 4.53], [8.265, 1.145, 14.311], [8.087, 13.924, 4.396], [8.799, 5.79, 6.021], [5.564, 4.22, 14.156], [0.489, 13.952, 4.147], [3.374, 11.627, 2.244], [8.659, 7.832, 10.047], [12.768, 2.366, 8.042], [10.498, 2.513, 3.775], [9.925, 13.909, 14.188], [5.594, 7.376, 12.123], [14.048, 9.367, 8.154], [6.003, 6.332, 8.266], [5.281, 0.913, 12.258], [4.648, 3.381, 7.732], [0.491, 10.115, 3.566], [0.418, 12.908, 8.083], [12.73, 0.975, 12.168], [13.925, 4.295, 10.938], [7.89, 9.215, 7.022], [12.473, 8.218, 11.395], [0.148, 11.403, 11.395], [11.727, 7.362, 1.26], [4.396, 5.152, 3.562], [12.449, 4.277, 14.289], [10.503, 3.772, 10.947], [8.729, 6.35, 13.326], [9.109, 0.603, 10.555], [9.343, 3.202, 0.265], [6.179, 12.737, 0.111], [4.348, 1.219, 1.352], [7.248, 11.773, 9.87], [9.726, 12.52, 7.558], [2.007, 2.606, 13.025], [5.94, 11.913, 6.332], [4.222, 10.18, 13.237], [1.196, 4.923, 8.246], [2.383, 13.37, 13.497], [9.559, 8.899, 3.978], [1.498, 1.835, 6.397], [7.033, 2.891, 3.45], [8.827, 2.105, 6.909], [3.888, 6.907, 7.327], [3.081, 10.823, 9.011], [4.346, 8.887, 4.544], [3.824, 14.395, 8.752]], "Si": [[12.315, 3.251, 12.217], [0.807, 10.99, 9.245], [3.299, 7.145, 3.549], [7.744, 11.389, 7.669], [8.559, 1.719, 4.673], [13.826, 12.093, 3.375], [10.694, 14.25, 12.026], [9.837, 6.648, 4.204], [6.748, 5.467, 12.671], [12.198, 4.09, 9.436], [3.981, 12.084, 0.077], [6.399, 14.077, 5.927], [4.346, 9.56, 2.354], [9.275, 12.854, 9.785], [8.945, 3.636, 2.486], [14.345, 9.249, 12.144], [5.191, 3.168, 12.14], [3.661, 1.461, 7.026], [7.776, 8.038, 12.126], [6.307, 10.483, 14.157], [3.482, 0.943, 13.659]]}}, "structure_relaxed_by_dft": {"cubic_cell_side_angstrom": 14.395, "positions_angstrom": {"As": [[10.99, 4.748, 6.384], [14.1, 7.522, 1.161], [2.944, 4.744, 6.586], [12.688, 9.519, 4.488], [2.453, 1.966, 2.703], [2.671, 4.378, 2.065], [0.737, 2.515, 8.57], [13.122, 0.697, 1.995], [2.858, 12.531, 7.35], [11.392, 9.462, 2.355], [14.145, 7.404, 9.806], [6.652, 8.506, 8.878]], "Se": [[1.638, 7.957, 11.255], [11.677, 5.947, 8.389], [13.304, 12.836, 1.142], [6.534, 9.327, 1.7], [11.058, 12.162, 11.195], [1.284, 6.798, 4.65], [0.595, 2.088, 1.186], [0.145, 9.671, 14.362], [6.922, 3.948, 10.836], [7.011, 0.868, 7.864], [3.116, 7.822, 1.418], [8.196, 10.082, 12.918], [0.046, 5.726, 13.937], [4.569, 0.618, 5.023], [11.662, 11.719, 4.556], [0.638, 4.885, 3.372], [8.89, 5.907, 2.309], [3.224, 3.565, 11.099], [12.011, 5.99, 4.55], [8.208, 1.225, 14.247], [8.152, 13.956, 4.466], [8.852, 5.844, 6.047], [5.544, 4.197, 14.067], [14.014, 0.035, 4.13], [3.364, 11.576, 2.22], [8.642, 7.769, 10.009], [12.724, 2.316, 8.043], [10.53, 2.55, 3.84], [9.756, 13.865, 14.263], [5.579, 7.346, 12.045], [14.159, 9.182, 8.125], [6.006, 6.342, 8.058], [5.317, 0.844, 12.283], [4.635, 3.369, 7.711], [0.414, 10.509, 3.734], [0.491, 12.751, 7.9], [12.65, 0.97, 12.475], [13.957, 4.202, 10.984], [8.03, 9.237, 7.016], [12.519, 8.221, 11.431], [0.235, 11.385, 11.285], [11.715, 7.331, 1.217], [4.388, 5.103, 3.63], [12.548, 4.314, 14.372], [10.52, 3.744, 11.017], [8.71, 6.313, 13.295], [9.1, 0.589, 10.639], [9.4, 3.207, 0.287], [6.183, 12.709, 0.088], [4.356, 1.238, 1.357], [7.283, 11.735, 9.896], [9.799, 12.554, 7.639], [2.079, 2.66, 13.006], [6.017, 11.909, 6.354], [4.222, 10.145, 13.202], [1.14, 4.866, 8.22], [2.368, 13.37, 13.523], [9.584, 8.929, 3.91], [1.502, 1.743, 6.362], [7.066, 2.896, 3.437], [8.803, 2.182, 6.965], [3.806, 6.911, 7.312], [3.157, 10.731, 8.921], [4.364, 8.864, 4.558], [3.862, 14.325, 8.704]], "Si": [[12.33, 3.259, 12.312], [0.871, 10.884, 9.149], [3.301, 7.114, 3.584], [7.822, 11.398, 7.7], [8.579, 1.775, 4.732], [13.511, 12.336, 3.368], [10.636, 14.214, 12.148], [9.872, 6.681, 4.206], [6.74, 5.43, 12.586], [12.209, 4.024, 9.49], [3.985, 12.055, 0.06], [6.443, 14.092, 5.965], [4.356, 9.522, 2.357], [9.308, 12.83, 9.864], [8.993, 3.644, 2.508], [0.001, 9.271, 12.156], [5.218, 3.103, 12.061], [3.677, 1.433, 7.003], [7.76, 7.998, 12.09], [6.307, 10.447, 14.131], [3.494, 0.942, 13.656]]}}, "run_times": ["melt and quench on a learned NEP in LAMMPS, and an anneal on PET-MAD-S 1.6, 6 runs (98 to 102 atoms): 1,223 to 1,292 s each on 4 vCPUs (AMD EPYC).", "r²SCAN+rVV10 relaxation in VASP, 6 runs (98 to 102 atoms): 583 to 921 s each on 16 vCPUs (AMD EPYC, Intel Xeon).", "r²SCAN response to a field in VASP, 4 runs (98 to 102 atoms): 1,661 to 3,003 s each on 16 vCPUs (AMD EPYC, Intel Xeon).", "r²SCAN+rVV10 force constants in VASP, 4 runs (98 to 102 atoms): 415 to 853 s each on 16 vCPUs (AMD EPYC, Intel Xeon).", "r²SCAN+rVV10 elastic constants in VASP, 3 runs (98 to 102 atoms): 841 to 1,149 s each on 16 vCPUs (AMD EPYC).", "HSE06 levels in VASP, 4 runs (98 to 102 atoms): 137 to 297 s each on 16 vCPUs (AMD EPYC, Intel Xeon).", "r²SCAN optical spectrum in VASP, 4 runs (98 to 102 atoms): 418 to 819 s each on 16 vCPUs (AMD EPYC, Intel Xeon).", "r²SCAN+rVV10 elastic constants in VASP, with no result, 3 runs: 858 to 1,093 s each on 16 vCPUs (AMD EPYC, Intel Xeon)."]}